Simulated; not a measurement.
{"formula": "La2NiSnO6", "space_group": "P2_1/c", "property": "orbital make-up of the electronic states", "method": {"name": "r²SCAN+U (U = 2.4 eV on Ni), with Löwdin's projections of the states", "program": "our DFT code", "known_error": "In our tests on eleven compounds of Cr to Ni, VASP's U, which acts on other orbitals than our DFT code's, gave the d states 1 to 9 points more of the valence edge, in one made the lowest empty state another band's, and moved the d states' centre up by up to 0.4 eV and the anion's p down by up to 0.6 in the five where those were compared, while another choice of orbitals often changes a share by 10 to 60% of itself."}, "notes": ["Our DFT code projects the states on free atoms' orbitals, made orthogonal by Löwdin's method, and our own script averages over energy, so counts and shares are approximate.", "A shell's centre is the mean energy of the middle 80% of its filled states, over all its element's atoms, and its marks are the means around their 10% and 90% points. Its count includes its share of the bonds, so a formally empty shell has one too.", "What a shell has below the lowest energy that is counted, as in the 2s bands of N, O and F, is left out, so its count can be short.", "Energies are from the valence-band top, and states are counted down to −12 eV, or −17 for Sn 5s. A shell may have gaps between its marks, so its centre is a mean and needn't be a level. Weight in a distant band can pull a mark far out, and the centre too.", "The U lowers the filled states of the shell that it acts on and raises the empty ones, so these figures depend on its size.", "The shares of the highest filled and the lowest empty state are means over any states that are degenerate with them. Those within 0.3 eV can differ, since a flatter band nearby can outweigh that state.", "The rest of the states lies in shells that aren't named, such as most elements' outer s, or in no orbital, as between the atoms. Most metals' empty p shells aren't projected on, so their neighbours' counts and shares take in part of that weight.", "The d shell of La is wide enough to take in part of the neighbours' states, so its weight in the filled states can be too high.", "The f shell of La is empty in the free atom, so its count is mixed in from other states, and its weight in the filled states depends much on the projection.", "r²SCAN puts the empty f levels of La too low, so their share of the lowest empty states can be too high.", "These states are calculated without spin–orbit coupling, which would split Sn 5p.", "The remaining notes are on the crystal's structure and ground state.", "In our tests on oxides of divalent Mn or Ni, the gap in r²SCAN with a U was mostly too narrow, by up to 1.8 eV.", "r²SCAN+U can choose the wrong magnetic order, or give one to a crystal that really has none."], "values": {"filled_shells": {"La 5d": {"electrons_per_atom": 1.1, "centre_eV": -2.78, "lower_mark_eV": -4.8, "upper_mark_eV": -1.2}, "La 4f": {"electrons_per_atom": 0.2, "centre_eV": -1.92, "lower_mark_eV": -4.1, "upper_mark_eV": -0.8}, "Ni 3d": {"electrons_per_atom": 8.2, "centre_eV": -2.57, "lower_mark_eV": -4.8, "upper_mark_eV": -0.7}, "Sn 5s": {"electrons_per_atom": 0.6, "centre_eV": -6.69, "lower_mark_eV": -7.4, "upper_mark_eV": -4.0}, "Sn 5p": {"electrons_per_atom": 0.8, "centre_eV": -4.02, "lower_mark_eV": -5.2, "upper_mark_eV": -2.0}, "O 2p": {"electrons_per_atom": 4.9, "centre_eV": -2.27, "lower_mark_eV": -4.7, "upper_mark_eV": -0.8}}, "shares_within_0.3_eV_of_the_valence_band_top_percent": {"O 2p": 72, "Ni 3d": 22, "La 5d": 1, "La 4f": 1, "the rest": 3}, "shares_within_0.3_eV_of_the_conduction_band_bottom_percent": {"Ni 3d": 71, "O 2p": 9, "Sn 5s": 8, "La 4f": 3, "La 5d": 2, "Sn 5p": 1, "the rest": 7}, "shares_of_the_highest_filled_state_percent": {"O 2p": 73, "Ni 3d": 22, "La 5d": 1, "La 4f": 1, "the rest": 3}, "shares_of_the_lowest_empty_state_percent": {"Ni 3d": 71, "Sn 5s": 12, "O 2p": 8, "La 5d": 2, "La 4f": 2, "the rest": 6}}, "structure": {"cell": {"a": 5.632, "b": 5.738, "c": 9.773, "beta": 124.9}, "sites": [["La", "4e", 0.238, 0.0449, 0.7493], ["Ni", "2a", 0, 0, 0], ["Sn", "2d", 0.5, 0, 0.5], ["O", "4e", 0.1593, 0.2043, 0.4516], ["O", "4e", 0.2471, 0.7087, 0.4502], ["O", "4e", 0.3439, 0.0269, 0.2516]], "relaxed_in": "r²SCAN+U (U = 2.4 eV on Ni)", "starting_structure": "a calculated one from the Alexandria database"}, "ground_state": {"method": "r²SCAN+U", "program": "our DFT code", "energy_above_hull_meV_per_atom": 4, "magnetic_order": "antiferromagnetic"}, "run_times": {"this_property": ["Our DFT code, r²SCAN+U single point with density of states (40 atoms, 3×3×3 k-mesh, 7×7×7 k-mesh for the density of states, spin-polarised): 5.8 min on 16 vCPUs (AMD EPYC)."]}}